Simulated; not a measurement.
{"formula": "MgCrSF5", "space_group": "P1", "property": "magnetic ground state among collinear orders", "method": {"name": "r²SCAN+U (U = 1 eV on Cr)", "program": "dft", "known_error": "On oxides and halides with a U in our tests, it told rightly whether a magnet has a net moment or is an antiferromagnet in 158 of 184, missed measured ordered moments by 0.3 μB on average, and gave an order to 10 of 11 that really have none. Its competing phases and elements may have used any of our builds. Put on one zero, their energies agreed within 0.13 meV per atom in nine of ten, but about one magnetic run in fifty ended in another state."}, "notes": ["The moments are spins alone, and a site's is that within a sphere whose radius is about 0.4 of its atom's shortest bond.", "A label such as Cr1 counts that element's sites, in the structure's order.", "In our tests on five chlorides and bromides, the gap in r²SCAN with a U was up to 1.5 eV too narrow. We have tested no fluoride, whose gap may be several eV too narrow."], "caution": "Some of these results are doubtful; see the notes after them.", "structure": {"cell": {"a": 5.731, "b": 8.431, "c": 7.938, "alpha": 110.9, "beta": 117.17, "gamma": 100.65}, "sites": [["Mg", "1a", 0, 0, 0], ["Mg", "1a", 0.1414, 0.6561, 1.0494], ["Cr", "1a", 0.8822, 0.9152, 0.2912], ["Cr", "1a", 1.053, 0.1669, 0.7433], ["S", "1a", 0.1394, 0.569, 0.5448], ["S", "1a", 0.2969, 0.4726, 0.3885], ["F", "1a", 0.2048, 0.045, 0.3039], ["F", "1a", 0.0317, 0.7738, 0.8862], ["F", "1a", 0.5423, 0.7764, 0.2521], ["F", "1a", 0.7645, 1.0285, 0.7418], ["F", "1a", 0.8732, 0.1465, 0.4618], ["F", "1a", 0.6818, 0.9138, 1.0248], ["F", "1a", 1.0523, 0.4026, 0.8754], ["F", "1a", 1.1125, 0.9633, 0.5928], ["F", "1a", 0.914, 0.6893, 0.1613], ["F", "1a", 1.2883, 0.1834, 1.0135]], "relaxed_in": "r²SCAN+U (U = 1 eV on Cr)", "starting_structure": "a calculated one from the Alexandria database"}, "values": {"magnetic_order": "antiferromagnetic", "kind_of_order_is_decided_in_this_method": true, "net_moment_μB_per_formula_unit": 0.0, "site_moments_μB": {"Cr1": [2.39, -2.39], "Cr2": [2.33, -2.33], "S1": [0.43, -0.43], "S2": [0.37, -0.37]}, "list_of_orders": [{"order": "the ground state's order (spins opposed in none of the Cr1–Cr2 pairs at 2.99 Å, all at 5.45 Å and all at 5.64 Å)", "energy_meV_per_magnetic_atom": -2.7}, {"order": "spins opposed in none of the Cr1–Cr2 pairs at 2.99 Å, all at 5.45 Å and none at 5.64 Å", "energy_meV_per_magnetic_atom": -2.2}, {"order": "spins opposed in all of the Cr1–Cr2 pairs at 2.99 Å, none at 5.45 Å and none at 5.64 Å", "energy_meV_per_magnetic_atom": -0.6}, {"order": "parallel spins", "energy_meV_per_magnetic_atom": 0}]}, "ground_state": {"method": "r²SCAN+U", "program": "dft", "energy_above_hull_meV_per_atom": 250}, "notes_on_the_results": {"notes": ["By their coarse meshes of k-points, the list's energies can be several meV off.", "The crystal's relaxation moved far from the starting structure.", "Another structure of this formula, one from Alexandria in space group P-1, lies 65 meV per atom below the crystal.", "Spins are parallel out to 2.99 Å, and opposed in all of the Cr1–Cr2 pairs at 5.45 Å and in all at 5.64 Å. The spins form alternating (1 1 −1) layers, 4.3 Å apart.", "This is the lowest state found from 28 collinear starts. The list's distances and energies, per Cr, are from rougher runs with fewer k-points, on one structure close to the final one. With the two compared states relaxed and with the full k-points, this state lies 1.9 meV per Cr below parallel spins. The list leaves out further states, from +0.1 up."]}}